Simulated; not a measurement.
{"series": "The intrinsic stacking fault on (1 1 1) in zinc-blende Zn(1−x)Be(x)Se", "what_changes": "the composition", "about": "These values are gathered from the members' own records, and the series may have further members that aren't given here. A pair of members is compared in the methods that have both. The methods disagree on it if two put it in opposite orders, each by more than any stated margin, and it's otherwise too close to tell if one is within that margin. Signs are counted likewise. A percentage is null where the mean size is within the margin. Agreement between methods doesn't show that they're right.", "quantities": [{"quantity": "the fault's energy, in mJ/m²", "methods_and_checks": ["r²SCAN relaxed a member in the DFT code, with plane waves and PAW, and any other functional is a single point on that structure, scaled to its own volume but for HSE06 and TASK. The changes from the pure host missed their check against six measured alloys, of Cu, Ag, Ni and Ge. All fell, as measured, but five fell too far, and the median error was 91% (19 mJ/m²). In Cu that can take the energy below zero, where the measured ones stay positive. The one semiconductor was GeSi, whose measured change is within its own error. Real alloys needn't be random."], "members": [{"member": "x = 0", "r2SCAN": 18.5, "HSE06": 13.1, "PBEsol": 18.9}, {"member": "x = 0.167", "note": "Its 3 quasirandom cells span 1.3 mJ/m².", "r2SCAN": 21.0, "HSE06": 15.9, "PBEsol": 19.8}, {"member": "x = 0.333", "note": "Its 3 quasirandom cells span 2.1 mJ/m².", "r2SCAN": 22.3, "HSE06": 17.1, "PBEsol": 19.5}], "agreement": {"margin": 3.0, "all methods": {"on_each_member's_sign": {"agree": 3, "disagree": 0}, "on_each_pair's_order": {"agree": 0, "disagree": 0, "too_close_to_tell": 3}}, "HSE06 against r2SCAN": {"on_each_member's_sign": {"agree": 3, "disagree": 0}, "on_each_pair's_order": {"agree": 1, "disagree": 0, "too_close_to_tell": 2}, "mean_difference": -5.23, "mean_absolute_difference_as_percent_of_the_mean_size": 25.4, "mean_absolute_difference_in_changes_between_members_as_percent_of_their_mean_size": null}, "PBEsol against r2SCAN": {"on_each_member's_sign": {"agree": 3, "disagree": 0}, "on_each_pair's_order": {"agree": 0, "disagree": 0, "too_close_to_tell": 3}, "mean_difference": -1.2, "mean_absolute_difference_as_percent_of_the_mean_size": 7.1, "mean_absolute_difference_in_changes_between_members_as_percent_of_their_mean_size": null}}}]}